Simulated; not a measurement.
{"material": "amorphous Ta₆₃Al₂₄La₁₃ oxide", "family": "amorphous high-κ oxides", "design": {"base": "Ta", "second": "La", "second_percent": 13, "third": "Al", "third_percent": 24, "fourth": null, "fourth_percent": 0, "nitrogen": 0}, "nominal_atomic_percent": {"Al": 7.67, "La": 4.15, "O": 68.05, "Ta": 20.13}, "method": "One cell of this glass, which learned potentials quenched from the melt and DFT then relaxed. One cell's values scatter about the glass's. Springs kept the hot anions from pairing. So fast a quench leaves more disorder than a real glass has, and the composition may really crystallise or unmix. VASP then calculated the cells in r²SCAN+rVV10 at one k-point, without spin. A cell counts as relaxed if no force is over 0.15 eV/Å. A learned potential proposes how the ions follow a strain or a field, and directions in which it slides are pinned. That can leave one cell's modulus a fifth too high. The moduli are Voigt's averages, an upper bound. Neighbours are counted within 1.32 times the cation's usual distance to its three nearest anions, and their means are over the cations. The mean bond length averages each kind of bond's median. The formation energy is from the elements' crystals and molecules, whose runs had their own cutoff and k-meshes, with no correction. The electrons' responses are plain r²SCAN's. The spectrum is of independent electrons on a finer mesh, with the empty bands raised by HSE06's shift. Tauc's line is fitted where α is 30,000 to 200,000 per cm, and no gap is given where it ends well below the cells' lowest transitions. The index is at 633 nm, from ε∞ in a finite field, with that spectrum's dispersion.", "check_against_measurements": {"summary": "Against measurements on dense films and bulk glasses of oxides and oxynitrides, this method's mean error, and its root-mean-square error in a change, were: density 1% low and 5% (45 cases); Young's modulus 18% low and 21% (29 cases); index 1% high and 3% (34 cases); dielectric constant κ 3% low and 37% (76 cases); Tauc gap 13% low and 23% (31 cases, and 1 with no value). Over amorphous materials of all sorts, they were 1% high and 2% for 50 bond lengths, and 1% high and 13% for 53 coordination numbers. No formation energy or thermal conductivity was compared.", "properties": {"density": {"bar": "met", "least_change_taken_as_resolved": "12%"}, "Young's modulus": {"bar": "missed, with an error in a change of 21% (23% among films), against a bar of 11% and 64% for predicting no change", "least_change_taken_as_resolved": "26%"}, "refractive index": {"bar": "missed, with an error in a change of 4.1% among films, against a bar of 3.5% and 19% for predicting no change", "least_change_taken_as_resolved": "7%"}, "dielectric constant κ": {"bar": "missed, with an error in a change of 37% (45% among films), against a bar of 15% and 90% for predicting no change", "least_change_taken_as_resolved": "57%"}, "Tauc gap": {"bar": "missed, with an error in a change of 23%, against a bar of 9% and 39% for predicting no change", "least_change_taken_as_resolved": "26%"}, "mean bond length": {"bar": "missed, with an error in a change of 2.7% among films, against a bar of 2% and 22% for predicting no change", "least_change_taken_as_resolved": "4%"}, "mean coordination number": {"bar": "missed, with an error in a change of 13% (15% among films), against a bar of 10% and 69% for predicting no change", "least_change_taken_as_resolved": "17%"}}}, "atoms_in_the_cell": {"Al": 8, "La": 4, "O": 68, "Ta": 20}, "density_g_per_cm3": 6.424, "youngs_modulus_gpa": 73.823, "mean_coordination": 5.406, "mean_bond_length_angstrom": 2.027, "formation_energy_ev_per_atom": -3.141, "static_dielectric_constant": 14.783, "refractive_index": 1.96, "tauc_gap_ev": 4.841, "bulk_modulus_gpa": 44.01, "shear_modulus_gpa": 30.245, "electronic_dielectric_constant": 3.71, "hse06_gap_between_levels_at_gamma_ev": 4.688, "failures": [], "structure_from_the_learned_potential": {"cubic_cell_side_angstrom": 11.271, "positions_angstrom": {"Al": [[1.469, 0.084, 9.076], [0.508, 6.379, 2.902], [10.625, 10.625, 6.896], [8.252, 3.669, 3.418], [7.5, 0.05, 0.694], [9.609, 6.046, 5.16], [5.741, 0.754, 3.004], [7.753, 5.511, 0.751]], "La": [[2.086, 3.421, 2.992], [6.441, 8.875, 3.36], [2.744, 7.706, 1.04], [10.25, 0.792, 3.003]], "O": [[10.763, 6.444, 9.015], [8.54, 4.049, 1.672], [0.911, 1.685, 4.161], [2.739, 9.941, 1.129], [4.148, 4.601, 4.309], [1.596, 9.741, 9.751], [10.428, 5.381, 6.585], [4.502, 4.754, 1.477], [8.493, 2.012, 3.928], [2.863, 5.05, 10.85], [4.737, 5.471, 9.029], [4.583, 10.682, 2.916], [3.599, 0.432, 6.788], [9.395, 2.684, 10.6], [6.52, 4.686, 11.098], [11.074, 2.467, 1.632], [0.621, 7.977, 2.236], [9.311, 0.275, 0.809], [5.255, 9.503, 5.354], [7.381, 7.159, 10.97], [2.997, 2.659, 5.372], [7.021, 6.229, 2.24], [4.779, 2.733, 9.939], [11.168, 9.717, 5.396], [5.944, 0.422, 8.392], [10.137, 8.5, 10.389], [4.348, 7.726, 10.253], [10.775, 7.025, 4.246], [0.494, 2.623, 6.539], [9.674, 0.489, 5.787], [7.475, 10.601, 6.687], [3.581, 6.277, 6.648], [4.937, 6.92, 3.983], [0.112, 4.963, 2.0], [1.618, 5.117, 5.147], [6.987, 9.671, 1.058], [3.571, 8.994, 7.636], [8.135, 6.921, 5.655], [5.766, 7.514, 7.539], [9.324, 4.687, 4.216], [7.736, 0.216, 10.211], [9.319, 5.695, 11.189], [6.54, 1.155, 1.552], [9.341, 9.558, 3.231], [0.244, 4.13, 10.577], [2.942, 0.921, 9.309], [2.529, 10.981, 4.702], [0.956, 0.189, 7.312], [2.299, 6.173, 3.053], [9.397, 11.214, 8.469], [4.561, 2.929, 7.236], [6.154, 4.822, 6.226], [6.088, 9.593, 9.73], [7.005, 11.136, 3.987], [5.064, 8.014, 1.512], [6.527, 4.004, 3.718], [2.756, 8.294, 5.0], [2.053, 7.114, 8.705], [1.673, 4.59, 8.208], [2.744, 1.479, 2.003], [0.205, 0.786, 10.048], [0.761, 10.473, 2.885], [1.017, 7.033, 10.948], [8.079, 5.86, 8.451], [8.219, 8.575, 8.676], [5.041, 1.919, 4.086], [6.789, 2.188, 6.047], [10.973, 9.115, 7.839]], "Ta": [[7.52, 10.348, 8.572], [1.3, 5.476, 9.905], [6.016, 8.433, 11.177], [10.291, 3.882, 0.761], [1.819, 1.294, 5.766], [3.635, 9.862, 5.962], [3.982, 7.249, 8.384], [9.085, 7.04, 9.72], [4.772, 4.449, 10.59], [5.141, 3.204, 5.444], [2.693, 11.02, 2.584], [7.006, 6.256, 6.992], [3.195, 6.464, 4.846], [5.493, 5.363, 2.923], [9.664, 0.898, 10.288], [0.473, 8.356, 9.309], [0.717, 4.439, 6.634], [7.841, 0.785, 5.423], [4.47, 1.462, 8.421], [11.001, 9.013, 3.699]]}}, "structure_relaxed_by_dft": {"cubic_cell_side_angstrom": 11.23, "positions_angstrom": {"Al": [[1.465, 0.081, 9.058], [0.535, 6.338, 2.919], [10.579, 10.593, 6.862], [8.194, 3.672, 3.42], [7.435, 0.06, 0.709], [9.573, 6.036, 5.169], [5.671, 0.761, 3.003], [7.761, 5.501, 0.776]], "La": [[2.161, 3.425, 2.944], [6.526, 8.816, 3.401], [2.726, 7.677, 1.015], [10.222, 0.808, 3.036]], "O": [[10.729, 6.395, 8.965], [8.515, 4.026, 1.684], [0.993, 1.66, 4.087], [2.739, 9.913, 1.127], [4.125, 4.612, 4.271], [1.606, 9.694, 9.721], [10.395, 5.358, 6.581], [4.482, 4.712, 1.473], [8.441, 2.017, 3.914], [2.87, 5.045, 10.789], [4.769, 5.462, 8.982], [4.533, 10.636, 2.94], [3.592, 0.465, 6.737], [9.336, 2.674, 10.571], [6.52, 4.694, 11.082], [11.049, 2.433, 1.621], [0.609, 7.932, 2.224], [9.24, 0.281, 0.844], [5.261, 9.436, 5.347], [7.381, 7.144, 10.953], [2.955, 2.748, 5.43], [7.082, 6.209, 2.284], [4.804, 2.711, 9.929], [11.115, 9.709, 5.349], [5.95, 0.419, 8.339], [10.089, 8.476, 10.331], [4.32, 7.703, 10.235], [10.741, 6.999, 4.246], [0.436, 2.582, 6.447], [9.641, 0.516, 5.761], [7.456, 10.532, 6.635], [3.539, 6.246, 6.641], [4.957, 6.908, 4.035], [0.141, 4.933, 2.003], [1.574, 5.157, 5.067], [6.905, 9.648, 1.092], [3.542, 8.974, 7.606], [8.109, 6.94, 5.625], [5.733, 7.523, 7.505], [9.273, 4.669, 4.24], [7.702, 0.166, 10.185], [9.316, 5.665, 11.161], [6.47, 1.175, 1.551], [9.237, 9.473, 3.231], [0.263, 4.08, 10.537], [2.92, 0.953, 9.261], [2.509, 10.945, 4.68], [0.957, 0.186, 7.298], [2.339, 6.178, 3.003], [9.354, 11.153, 8.424], [4.563, 2.96, 7.25], [6.12, 4.849, 6.188], [6.076, 9.511, 9.682], [6.948, 11.117, 3.977], [5.072, 7.846, 1.549], [6.473, 4.004, 3.711], [2.729, 8.281, 4.972], [2.038, 7.084, 8.661], [1.659, 4.556, 8.142], [2.805, 1.498, 1.927], [0.193, 0.755, 10.035], [0.728, 10.431, 2.844], [0.998, 6.999, 10.894], [8.044, 5.783, 8.43], [8.179, 8.472, 8.585], [4.954, 1.925, 4.082], [6.745, 2.205, 6.033], [10.931, 9.07, 7.779]], "Ta": [[7.494, 10.282, 8.522], [1.291, 5.443, 9.84], [5.986, 8.381, 11.164], [10.264, 3.858, 0.76], [1.832, 1.298, 5.762], [3.629, 9.826, 5.923], [3.974, 7.221, 8.346], [9.047, 6.99, 9.668], [4.778, 4.44, 10.56], [5.105, 3.226, 5.435], [2.664, 11.016, 2.567], [6.988, 6.263, 6.979], [3.185, 6.445, 4.824], [5.482, 5.399, 2.894], [9.609, 0.881, 10.269], [0.473, 8.321, 9.257], [0.716, 4.398, 6.561], [7.796, 0.8, 5.412], [4.472, 1.472, 8.402], [10.932, 8.964, 3.666]]}}, "run_times": ["melt and quench on the learned potential PET-MAD-S 1.6 (with VASP's single points, to correct its pressure), 6 runs (100 to 101 atoms): 6,589 to 14,113 s each on 4 vCPUs (AMD EPYC).", "r²SCAN+rVV10 relaxation in VASP, 6 runs (100 to 101 atoms): 938 to 3,198 s each on 16 vCPUs (AMD EPYC).", "r²SCAN response to a field in VASP, 4 runs (100 atoms): 2,029 to 2,848 s each on 16 vCPUs (AMD EPYC, Intel Xeon).", "r²SCAN+rVV10 force constants in VASP, 4 runs (100 atoms): 580 to 1,584 s each on 16 vCPUs (AMD EPYC, Intel Xeon).", "r²SCAN+rVV10 elastic constants in VASP, 6 runs (100 to 101 atoms): 1,029 to 2,709 s each on 16 vCPUs (AMD EPYC).", "HSE06 levels in VASP, 4 runs (100 atoms): 251 to 510 s each on 16 vCPUs (AMD EPYC, Intel Xeon).", "r²SCAN optical spectrum in VASP, 4 runs (100 atoms): 699 to 1,396 s each on 16 vCPUs (AMD EPYC, Intel Xeon)."]}